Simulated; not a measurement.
{"formula": "Mg3Ag2Ga", "space_group": "P4/mmm", "property": "Bader charges", "method": {"name": "r²SCAN, with Bader's analysis of the density", "program": "our DFT code", "known_error": "In our tests on over 100 crystals, our DFT code's and VASP's mean charges of an element differed by 0.01 e in the median, and by about 0.3 e at most, in perchlorates, where our DFT code's match a calculation with all the electrons."}, "notes": ["A Bader charge is not an oxidation state: in a salt it's usually smaller, and in an alloy it also counts how the atoms share the space.", "Our own script averages the atoms' charges, and gives any maximum of the density on a bond between two like atoms of a non-metal or metalloid to those atoms.", "Electrons between the atoms, as in an electride, count as an atom's unless the density has a maximum there."], "values": {"mean_charges_e": {"Mg": 1.55, "Ag": -1.56, "Ga": -1.53}, "mean_basin_volumes_Å3": {"Mg": 6.4, "Ag": 30.0, "Ga": 30.0}}, "structure": {"cell": {"a": 3.351, "c": 9.717}, "sites": [["Mg", "1a", 0, 0, 0], ["Mg", "2g", 0, 0, 0.3319], ["Ag", "2h", 0.5, 0.5, 0.1662], ["Ga", "1d", 0.5, 0.5, 0.5]], "relaxed_in": "r²SCAN", "starting_structure": "a calculated one from the Alexandria database"}, "ground_state": {"method": "r²SCAN", "program": "our DFT code", "energy_above_hull_meV_per_atom": 16, "magnetic_order": "none"}, "run_times": {"this_property": ["Our DFT code, r²SCAN single point with Bader charges (6 atoms, 864 k-points): 13 s on 4 vCPUs (AMD EPYC)."]}}